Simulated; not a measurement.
{"film": "amorphous InGaZnO₄", "guest": "Fe", "method": "Plane-wave PAW DFT in our DFT code, at Γ, in fixed periodic cells with one added atom of the guest. Many starts were proposed by a learned potential, and r²SCAN found every structure here, with a cutoff of 330 eV, coarse grids and a held total spin. Energies are single points at those structures, with a free spin and the program's search for lower electronic states, in r²SCAN, r²SCAN+rVV10 and PBEsol at 570 eV, and in HSE06 and DD-PBE0 at 510 eV. (The cutoffs are smooth, and the program's warnings quote their upper ends, 10% higher.) Another method may prefer another site, spin or path than r²SCAN's. DD-PBE0 is PBE0 with 1/ε∞ of exact exchange, here 0.25. A full shell with a wide gap was tested for a magnetic state only in r²SCAN. There is no spin–orbit coupling, and no thermal or zero-point term. A cell's highest filled and lowest empty Kohn–Sham levels are given where they lie at the guest, shifted for its images, which can put them outside the gap.", "cells": "The film is modelled by 6 periodic cells, with no surface, which were chosen from 8 for a low energy and a wide gap. First the learned potential PET-MAD-S 1.6 quenched them from the melt at a median rate of about 60 K/ps, with springs to keep hot anions from pairing. r²SCAN, in an earlier build of our DFT code, then aged each by keeping whichever of over 100 local disturbances lowered it, and r²SCAN+rVV10 relaxed it to zero stress. This record uses 3 of them.", "check_against_measurements": "We found no measured energy of solution or charge level to check these against. Ten ions' bonds in silica, two silicate glasses and As₂Se₃ were a mean of 3.7% from those in X-ray absorption, and mostly too long, which missed our mark of 3%. The measured ions have compensating charges nearby, which these lack, and six are in a glass of another composition.", "known_errors": "Cells scatter by a median 0.14 eV, and in 10 trials another seed's first search moved the stablest energy by a mean of 0.15 eV (each about 6% of a typical one), and at worst by 0.65 eV. In cells four times as large, 9 energies at charge +1 moved by a mean of 0.02 eV (about 1%), 16 at +2 by 0.10 eV (2%), and 10 at higher charges by 0.25 eV (5%), and at worst by 0.53 eV. About a tenth of charged sites have a potential that is centred away from the guest, and can be further off. VASP's r²SCAN, at the same structures, differed from 21 energies of solution by a mean of 0.04 eV (1.5%). A search twice as hard found a site over 0.1 eV lower for 16 of 81 charges, and ended that much higher for 3. Real films have rarer and deeper sites, and other defects, than a few small cells do, and their density may differ.", "film_alone": {"atoms_in_a_cell": {"Ga": 15, "In": 15, "O": 60, "Zn": 15}, "density_g_per_cm3": 6.12, "r²SCAN_permittivity_at_Γ_as_a_median_of_three_cells": {"static": 12.6, "optical": 3.97}, "gap_at_Γ_eV": {"r²SCAN": 1.51, "r²SCAN+rVV10": 1.47, "PBEsol": 0.96, "HSE06": 2.66, "DD-PBE0": 3.38}}, "definitions": "An energy of solution is that of moving one atom from its own crystal (ferromagnetic bcc Fe, relaxed in each semilocal method on a dense mesh), or from the vacuum, to the lowest site found in a cell. Any electrons go to or from the middle of that method's gap. A real contact sets another Fermi level, and each eV higher adds the charge × 1 eV, so a negative energy needn't mean that the metal dissolves. A charge is the whole cell's, and needn't be the guest's oxidation state. Its images are corrected by Kumagai and Oba's scheme. Charges from −1 to +3 were tried. A learned potential relaxed over 100 starts in a cell, in its voids and its bonds, and at each charge r²SCAN relaxed the lowest few and some others. In cell 1 r²SCAN also started from low sites found there for Co, Cr and Al. In cell 2 r²SCAN also started from low sites found there for Ni, Rh and Au. In cell 3 r²SCAN also started from low sites found there for Mn, Rh and Sc. The guest replaces no atom, so a slow reaction with the film could end lower. A charge has values only if r²SCAN leaves no loose electron, hole or spin in the film in at least half of the cells, though the film's own bonds may take up or give a pair of electrons. A level under 0 or over the gap lies in a band. Two of the film's atoms count as bonded up to 0.33 Å over their covalent radii's sum, unless both are Si, Ge, B or P and they share two or more N, O or C neighbours. A bond is listed as broken or made only if their distance also changes by over 0.5 Å, and a metal's contacts with metals, Si or Ge aren't listed.", "stablest_charge_at_mid-gap": {"r²SCAN": "+3", "r²SCAN+rVV10": "+3", "PBEsol": "+3", "HSE06": "+3", "DD-PBE0": "+3"}, "its_mean_energy_of_solution_eV": {"from_its_crystal": {"r²SCAN": -3.07, "r²SCAN+rVV10": -3.24, "PBEsol": -2.34}, "from_the_free_atom": {"r²SCAN": -7.69, "r²SCAN+rVV10": -8.12, "PBEsol": -8.0, "HSE06": -7.75, "DD-PBE0": -7.85}}, "references'_moments_μB": {"the_free_atom": 4.0, "an_atom_of_its_crystal": {"r²SCAN": 2.6, "r²SCAN+rVV10": 2.6, "PBEsol": 2.1}}, "methods_agree_on": {"the_sign_from_its_crystal": true, "the_sign_from_the_free_atom": true}, "by_charge": {"+3": {"mean_from_its_crystal_eV": {"r²SCAN": -3.07, "r²SCAN+rVV10": -3.24, "PBEsol": -2.34}, "mean_from_the_free_atom_eV": {"r²SCAN": -7.69, "r²SCAN+rVV10": -8.12, "PBEsol": -8.0, "HSE06": -7.75, "DD-PBE0": -7.85}, "r²SCAN_lowest_sites": {"cell 1": {"from_its_crystal_eV": -2.85, "charge_correction_in_that_eV": 1.16, "film's_bonds_changed": {"broken": {"Ga–O": 2, "Zn–O": 5}, "made": {"Ga–O": 3, "Zn–O": 3}}, "neighbours_Å": "O 1.96, O 2.02, O 2.02, O 2.04, O 2.09, O 2.40", "guest's_Bader_charge_e": 1.89, "cell's_moment_μB": 5.0, "guest's_Hirshfeld_moment_μB": 4.14, "highest_filled_level": {"over_the_film's_valence_edge_eV": -0.48, "share_on_the_guest": 0.27}, "atoms_within_3.6_Å_of_the_guest_xyz": "O -1.08 1.45 0.75; O 0.77 -1.38 -1.26; O -1.24 -1.49 0.58; O 1.56 1.09 -0.73; O -1.34 0.18 -1.59; O 1.23 0.44 2.02; Ga -0.43 -1.12 -2.87; In -2.91 -1.12 -0.82; In -0.33 -3.22 -0.48; Zn 1.15 3.02 -0.51; Ga -1.41 1.83 -2.34; In -0.08 2.24 2.42; Zn 3.28 0.39 -0.09; Ga 0.55 -0.73 3.32; Ga -2.77 2.12 0.44; O 3.21 -1.49 0.30; O -1.58 -2.43 -2.07; O 0.49 0.46 -3.50"}, "cell 2": {"from_its_crystal_eV": -3.45, "charge_correction_in_that_eV": 1.01, "film's_bonds_changed": {"broken": {"Ga–O": 6, "In–O": 9, "Zn–O": 8}, "made": {"Ga–O": 6, "In–O": 12, "Zn–O": 8}}, "neighbours_Å": "O 1.93, O 1.96, O 2.02, O 2.02, O 2.09", "guest's_Bader_charge_e": 1.86, "cell's_moment_μB": 5.0, "guest's_Hirshfeld_moment_μB": 4.11, "atoms_within_3.6_Å_of_the_guest_xyz": "O -0.41 1.61 -0.97; O 1.30 -1.33 -0.63; O 1.25 0.89 1.31; O -1.74 0.28 1.00; O -1.31 -1.09 -1.22; O 0.11 -1.80 1.94; Ga -2.52 -1.20 0.19; Zn 0.05 -2.40 -1.84; O 2.30 1.78 -1.20; Zn 1.63 -2.53 0.95; Ga -2.02 2.43 -0.29; Zn -1.62 0.14 -2.79; Ga 2.86 1.42 0.50; Ga 0.86 2.91 -1.29; Zn 0.39 2.68 1.91; In 1.18 -0.37 3.10; Zn 3.06 -0.96 -1.35; Ga -1.95 1.17 2.64; O -1.52 2.75 1.54"}, "cell 3": {"from_its_crystal_eV": -2.9, "charge_correction_in_that_eV": 0.96, "film's_bonds_changed": {"broken": {"Ga–O": 6, "In–O": 5, "Zn–O": 5}, "made": {"Ga–O": 2, "In–O": 4, "Zn–O": 6}}, "neighbours_Å": "O 1.91, O 2.00, O 2.01, O 2.01, O 2.04", "guest's_Bader_charge_e": 1.82, "cell's_moment_μB": 5.0, "guest's_Hirshfeld_moment_μB": 4.08, "highest_filled_level": {"over_the_film's_valence_edge_eV": -0.65, "share_on_the_guest": 0.28}, "atoms_within_3.6_Å_of_the_guest_xyz": "O -0.97 1.38 0.90; O 1.62 0.41 1.10; O 0.34 1.17 -1.59; O -0.25 -1.52 1.29; O -1.43 -0.90 -1.14; Zn -1.09 2.26 -0.81; O 1.00 -2.10 -1.43; Zn 0.78 2.16 1.66; In -0.76 -2.89 -0.36; In 1.47 -1.41 2.45; In -0.59 -0.54 -3.08; Zn -2.00 -1.43 2.27; Ga 3.31 -0.18 0.53"}}}}, "charges_with_no_value": {"−1": "In r²SCAN an electron lies in the film, away from the guest, in most or all of the cells.", "0": "In r²SCAN an electron lies in the film, away from the guest, in most or all of the cells.", "+1": "In r²SCAN an electron lies in the film, away from the guest, in most or all of the cells.", "+2": "In r²SCAN an electron lies in the film, away from the guest, in most or all of the cells."}, "run_times": ["the guest's starting places, by geometry alone, 3 runs: 6 to 13 s each on 4 vCPUs (AMD EPYC, AMD EPYC 9755).", "relaxations with a learned potential, and not DFT, 30 runs (106 atoms): 5 to 37 s each on one shared H100.", "relaxations at each charge, in r²SCAN at the searches' cutoff, in our DFT code, 3 runs (106 atoms): 136 to 232 s each on one H100.", "relaxations at each charge, in r²SCAN at the searches' cutoff, in our DFT code, 5 runs (106 atoms): 34 to 2,094 s each on 4 vCPUs (AMD EPYC 9755).", "relaxations of the film with the guest taken out, in r²SCAN at the searches' cutoff, in our DFT code, 6 runs (105 atoms): 100 to 328 s each on 4 vCPUs (AMD EPYC 9755).", "single points in r²SCAN, with the search for lower states, in our DFT code, 6 runs (105 atoms): 52 to 142 s each on 8 vCPUs (AMD EPYC 9755).", "single points in r²SCAN, then r²SCAN+rVV10, then PBEsol, with the search for lower states, in our DFT code, 6 runs (105 to 106 atoms): 70 to 452 s each on 8 vCPUs (AMD EPYC, AMD EPYC 9755, Intel Xeon).", "single points in HSE06, then DD-PBE0, with the search for lower states, in our DFT code, 3 runs (105 atoms): 19 to 26 s each on one H200.", "single points in HSE06, then DD-PBE0, with the search for lower states, in our DFT code, 3 runs (106 atoms): 30 to 31 s each on one H100.", "the free atom in r²SCAN, in our DFT code (1 atoms): 56 s on 8 vCPUs (AMD EPYC).", "the free atom in r²SCAN+rVV10, in our DFT code (1 atoms): 90 s on 8 vCPUs (AMD EPYC).", "the free atom in PBEsol, in our DFT code (1 atoms): 75 s on 8 vCPUs (AMD EPYC).", "the free atom in HSE06, in our DFT code (1 atoms): 60 s on 8 vCPUs (AMD EPYC).", "the free atom in DD-PBE0, in our DFT code (1 atoms): 84 s on 8 vCPUs (Intel Xeon).", "the guest's own crystal, relaxed in r²SCAN, in our DFT code (1 atoms): 8 s on 8 vCPUs (AMD EPYC).", "the guest's own crystal, relaxed in r²SCAN+rVV10, in our DFT code (1 atoms): 10 s on 8 vCPUs (AMD EPYC).", "the guest's own crystal, relaxed in PBEsol, in our DFT code (1 atoms): 7 s on 8 vCPUs (AMD EPYC)."]}